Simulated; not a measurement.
{"formula": "Rb2NaZrCl6", "space_group": "Fm-3m", "property": "band gap", "method": {"name": "HSE06, without phonons or spin–orbit coupling", "program": "dft", "known_error": "We have no test on such magnets, and in our tests on 44 magnetic insulators of 3d metals HSE06 missed the measured gap by 0.7 eV on average."}, "notes": ["The least direct gap is taken within one spin.", "HSE06's band edges were sought on its k-mesh, at points where the ground state's bands lie at or near their edges, and where its own levels pointed to a narrower gap. So a place that symmetry doesn't fix is usually taken from those bands, and is only rough.", "Coordinates of k are in the reciprocal axes of the conventional cell.", "The remaining notes are on the crystal's structure and ground state.", "r²SCAN+rVV10 can choose the wrong magnetic order, or give one to a crystal that really has none."], "caution": "The crystal's structure or ground state is in some doubt; see the notes after the results.", "values": {"band_gap_eV": 1.43, "gap_type": "indirect", "valence_top_at": "near k = (0.91, 0.5, 0.06)", "conduction_bottom_at": "Γ", "least_direct_gap_eV": 1.65, "least_direct_gap_at": "near k = (0.61, 0.27, 0.27)", "sizes_of_the_largest_moments_within_atomic_spheres_μB": {"Zr": 0.56}}, "structure": {"cell": {"a": 10.385}, "sites": [["Rb", "8c", 0.25, 0.25, 0.25], ["Na", "4a", 0, 0, 0], ["Zr", "4b", 0.5, 0.5, 0.5], ["Cl", "24e", 0.2562, 0, 0]], "relaxed_in": "r²SCAN+rVV10", "starting_structure": "a calculated one from the Alexandria database"}, "ground_state": {"method": "r²SCAN+rVV10", "program": "dft", "energy_above_hull_meV_per_atom": 37, "band_gap_eV": 0.39, "magnetic_order": "ferromagnetic", "kind_of_order_is_decided_in_this_method": false}, "notes_on_the_results": {"notes": ["Both edges belong to the majority spin.", "The remaining notes are on the crystal's structure and ground state.", "The magnetic order is undecided, since the lowest states are too close to rank with confidence.", "A distortion to a lower symmetry strains the crystal by up to 2.1% and shifts atoms by up to 0.04 Å, which is averaged out in the structure that is given."]}, "run_times": {"this_property": ["HSE06 single point with band energies (10 atoms, 3×3×3 k-mesh, bands at 5 k-points, spin-polarised): 51 s on 16 vCPUs (Intel Xeon)."]}}